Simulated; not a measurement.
{"formula": "PbPuTiO6", "space_group": "P-31c", "property": "vacancy", "of": {"defect": "O vacancy", "charge": 0}, "method": {"name": "r²SCAN supercell, relaxed in a fixed cell", "program": "dft", "known_error": "In 25 pure metals the vacancy's energy was 0.3 eV from the measured one on average and up to 1.1 eV off, and O's in twelve oxides 0.8 eV and up to 1.9; no alloy or metallic compound was checked, and of magnetic compounds only two oxides, whose O vacancies were 0.3 and 0.9 eV too high."}, "notes": ["Only the neutral defect was calculated, though in a crystal with a gap a charged one may cost less.", "The values leave out spin–orbit coupling.", "The remaining notes are on the crystal's structure and ground state.", "A partly filled 5f shell has several states in r²SCAN, and a calculation can end in one that is up to 0.1 eV per atom above the lowest, with another gap and another ranking of the magnetic orders.", "r²SCAN puts the filled 5f levels of plutonium too high and the empty ones too low, so the real gap may be much wider than r²SCAN's, as it was by 1.5 to 2 eV in our tests of three dioxides.", "With spin–orbit coupling a gap in r²SCAN is usually too narrow, so it needn't be nearer the real one than the gap without.", "r²SCAN can choose the wrong magnetic order, or give one to a crystal that really has none."], "caution": "The crystal's structure or ground state is in some doubt; see the notes after the results.", "values": {"formation_energy_with_its_atom_put_in_its_element_eV": null, "element_as": null, "change_of_net_moment_muB": null}, "structure": {"cell": {"a": 5.409, "c": 10.518}, "sites": [["Pb", "2b", 0, 0, 0], ["Pu", "2c", "1/3", "2/3", 0.25], ["Ti", "2d", "2/3", "1/3", 0.25], ["O", "12i", 0.0121, 0.3821, 0.6472]], "relaxed_in": "r²SCAN", "starting_structure": "a calculated one from the Alexandria database"}, "ground_state": {"method": "r²SCAN", "program": "dft", "energy_above_hull_meV_per_atom": 95, "magnetic_order": "ferromagnetic", "kind_of_order_is_decided_in_this_method": false}, "notes_on_the_results": {"notes": ["Its energy isn't settled. The crystal itself has a lower form, into which the defect lets it relax. With the atom put back, the supercell of 72 atoms relaxes to 24 meV per atom under the crystal, or 1.69 eV in all. There Ti has moved furthest, by 0.48 Å, and to within 0.1 Å the space group is P1. In a supercell of 72 atoms that repeats every 10.5 Å, the calculation gave 1.53 eV for the vacancy, against O₂ molecules. The vacancy is set against the supercell relaxed without it, which lies 1.69 eV under the undistorted crystal. The cell's net moment changed by +2.00 μB. A lone vacancy's energy in this crystal may be very different, so nothing here counts as a value. A learned potential (PET-OMat) finds the crystal itself ready to distort, as DFT does, so DFT started from the undistorted crystal. Other minima weren't looked for, and one may be lower.", "The remaining notes are on the crystal's structure and ground state.", "The ground state's moments on plutonium are the spins alone, without the orbital moments that spin–orbit coupling brings. The real moments on plutonium, and their order, may be quite different, or they may vanish.", "The magnetic order is undecided, since the lowest states are too close to rank with confidence.", "The gap depends on the order: in r²SCAN and on the same k-points, another state, with opposed spins and no net moment, has a gap that is 0.07 eV wider."]}, "run_times": {"this_property": ["The learned potential PET-OMat, relaxations of a supercell with a vacancy (71 atoms, 1 defect position): 77 s on 16 vCPUs (Intel Xeon).", "r²SCAN relaxation in a fixed cell, 2 runs (12 k-points, spin-polarised): 80 min (72 atoms, 23 steps) and 2.3 h (71 atoms, 29 steps) on 16 vCPUs (AMD EPYC).", "r²SCAN single point, 3 runs (spin-polarised): from 17 s (18 atoms, 256 k-points) to 66 min (72 atoms, 4×4×4 k-mesh) on 16 vCPUs (AMD EPYC), summing to 2.2 h.", "r²SCAN single point (18 atoms, 48 k-points, spin-polarised): 59 s on 4 vCPUs (Intel Xeon).", "Together these used 93 vCPU-hours.", "Its runs, timed or not, include those on the perfect crystal, but not any shared ones behind its element's energy."]}}